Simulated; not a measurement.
{"formula": "Co4Pt5", "space_group": "I4/mmm", "property": "magnetic moments under pressure", "method": {"name": "r²SCAN, from cells of slightly less and more volume with the shape and atoms relaxed, at 0 K", "program": "dft", "known_error": "In our tests of r²SCAN on three strongly magnetic metals, the net moment's fall with pressure was within 12% of the measured one in two of them, but three times too small in YFe₂, and in 29 crystals whose d ln m/d ln V was 1 or more, another meta-GGA found no magnetic order in half, and typically differed by a factor of two in the rest."}, "notes": ["The values leave out spin–orbit coupling.", "The remaining notes are on the crystal's structure and ground state.", "r²SCAN puts the magnetic metals Cr, Fe and Co too low in energy beside many of their compounds, so one that has been made can seem unstable, most of all where that element is among its competing phases.", "r²SCAN can give a metal moments that are too large, or that the real one lacks, and can choose the wrong order."], "structure": {"cell": {"a": 8.137, "c": 3.7}, "sites": [["Co", "8h", 0.3247, 0.3247, 0], ["Pt", "2a", 0, 0, 0], ["Pt", "8i", 0.3235, 0, 0]], "relaxed_in": "r²SCAN", "starting_structure": "a calculated one from the Alexandria database"}, "values": {"log_moment_slope_with_log_volume": 0.34, "hydrostatic_bulk_modulus_GPa": 222}, "ground_state": {"method": "r²SCAN", "program": "dft", "energy_above_hull_meV_per_atom": 38, "magnetic_order": "ferromagnetic"}, "notes_on_the_results": {"notes": ["With 2% less and more volume (steps of 0.02 in ln V), and the shape and atoms relaxed, in the same magnetic order, the pressure changes by +4.66 and −4.23 GPa, which is a bulk modulus of 222 GPa. Each 1% of volume changes a by 0.31% and c by 0.38%.", "The integral of the spin density's size, which is 1.26 μB per atom, changes by −0.72% when squeezed and by +0.63% when stretched, so d ln m/d ln V is 0.34. The net moment changes by −0.073 and +0.062 μB per formula unit."]}, "run_times": {"this_property": ["r²SCAN relaxation in a fixed cell, 5 runs (9 atoms, 1,029 k-points, spin-polarised): from 26 s (2 steps) to 43 s (4 steps) on 16 vCPUs (AMD EPYC), summing to 2.9 min."]}}